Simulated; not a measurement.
{"material": "amorphous Si₉₁Sr₉ oxynitride with 60% N", "nominal_atomic_percent": {"N": 35.7, "O": 23.8, "Si": 36.85, "Sr": 3.64}, "how_its_cells_were_made": "The learned potential PET-MAD-S 1.6 cooled 6 melts of about 101 atoms (starting temperature 3600 to 4300 K) at 80 to 96 K/ps, with its pressure corrected to DFT's, to 45% of their starting temperature, and then to 300 K in a few ps. VASP, in r²SCAN+rVV10 without spin, then relaxed each glass's atoms and volume at 0 K. Springs kept the hot anions from pairing. So fast a quench leaves more disorder than a real glass has, and the composition may really crystallise or unmix.", "cells": 6, "density": {"method": "The volume that VASP's r²SCAN+rVV10 gave after the learned potential's quench.", "known_error": "It was 4% from the measured density (root mean square) in 45 oxide glasses and dense films.", "g_per_cm3": 2.95}, "thermal_conductivity": {"method": "Calculated by the harmonic theory of Allen and Feldman, in r²SCAN+rVV10 without spin, by our plane-wave PAW DFT code. That relaxed each cell's atoms again at its volume, to 0.003 eV/Å, and found its force constants by perturbation theory, at 500 eV and Γ. They were interpolated to 4×4×4 wavevectors, with the long-ranged forces of the Born charges. A mode's diffusivity sums its couplings to the others by the heat flux, and we gave that sum's delta function a Gaussian's standard deviation of 1.6 to 1.7 meV, which is four spacings of the lower half of the modes. The modes have Bose–Einstein statistics, and the structure is frozen at every temperature. Anharmonicity, the long free paths of sound waves, any electrons' heat and a film's interfaces are left out.", "known_error": "It usually reads low, and it failed its check on films. For about 55 bulk oxide glasses at room temperature, it gave a median 0.8 of the measured value, and 0.65 to 1.1 for eight in ten. About a quarter of those were measured as diffusivities, which we multiplied by our own heat capacities. For 19 oxide and nitride films the median was 0.8 too, but that range was 0.5 to 1.6, and it predicted the changes between one laboratory's films no better than assuming none. In–Zn and In–Ga–Zn oxides read 0.45 to 0.75, and no oxide of Hf or Zr could be checked. Other temperatures are nearly unchecked, and the cold values can be much lower still, as Si₃N₄'s was at 100 K.", "numerical_tests": "In tests on three to fourteen oxide cells each, other k-points, a higher cutoff or HSE06 moved the value at 300 K by under 2%. Twice the atoms moved Al₂O₃'s by 2%, and SiO₂'s by −1 ± 8%. VASP's force constants, with our own sum, agreed within 3% in two cells.", "cautions": ["Some of these results are doubtful; see the notes after them."], "at_300_k_w_per_m_k": 1.02, "its_standard_error_over_the_cells": 0.04, "by_cell_at_300_k_w_per_m_k": {"1": 1.02, "2": 0.969, "3": 1.12, "4": 0.862, "5": 1.09, "6": 1.08}, "thermal_diffusivity_at_300_k_mm2_per_s": 0.534, "by_temperature_w_per_m_k": {"100 K": 0.395, "150 K": 0.62, "200 K": 0.794, "250 K": 0.924, "300 K": 1.02, "400 K": 1.16, "500 K": 1.24, "600 K": 1.3}, "notes_on_the_results": {"cautions": ["In cell 6, some interpolated modes away from Γ are imaginary, and are left out."]}}, "minimum_thermal_conductivity": {"method": "Cahill and Pohl's formula, for comparison, with the speeds of sound from Voigt's averages of VASP's r²SCAN+rVV10 elastic constants. For those a learned potential proposed how the ions follow a strain.", "known_error": "For about 75 oxides and nitrides, the value at 300 K was a median 1.0 times the measured one, and 0.7 to 1.6 for eight in ten. Such cells' Young's moduli average about a fifth under the measured ones, so the speeds are probably a tenth low.", "longitudinal_and_transverse_speeds_km_per_s": [7.78, 4.46], "at_300_k_w_per_m_k": 1.3, "at_high_temperature_w_per_m_k": 1.7}, "thermodynamics": {"method": "Our harmonic sums over the same r²SCAN+rVV10 modes of our DFT code, at constant volume.", "known_error": "They weren't checked against measurements. They leave out anharmonicity, expansion, the glass transition and the configurational entropy.", "heat_capacity_j_per_g_k": {"100 K": 0.196, "150 K": 0.332, "200 K": 0.454, "250 K": 0.56, "300 K": 0.649, "400 K": 0.784, "500 K": 0.873, "600 K": 0.934}, "vibrational_entropy_at_300_k_j_per_k_and_mole_of_atoms": 12.4, "zero_point_energy_mev_per_atom": 105.0}, "vibrations": {"method": "Our sums over the same harmonic r²SCAN+rVV10 modes and Allen–Feldman diffusivities of our DFT code, with the cells pooled. A participation ratio is 1 where all atoms share a mode's energy equally.", "known_error": "They weren't checked against measurements. In four cells of various glasses, VASP's wavenumbers agreed within about 5 cm⁻¹ (root mean square). So small a cell describes the lowest band poorly, and overstates a localised mode's participation ratio.", "columns": ["per cent of the modes", "their mean diffusivity in mm²/s", "per cent of the conductivity at 300 K", "their mean participation ratio at Γ", "per cent of the infrared intensity at Γ, by the Born charges of every cell"], "by_wavenumber_per_cm": {"0 to 100": [3.7, 0.784, 9.3, 0.08, 0.3], "100 to 200": [9.6, 0.704, 20.7, 0.38, 0.7], "200 to 300": [11.5, 0.661, 21.8, 0.48, 1.2], "300 to 400": [13.2, 0.582, 19.6, 0.48, 3.2], "400 to 500": [11.7, 0.495, 12.9, 0.47, 6.8], "500 to 600": [7.3, 0.404, 5.6, 0.41, 5.1], "600 to 700": [7.5, 0.332, 3.8, 0.34, 5.7], "700 to 800": [8.4, 0.236, 2.4, 0.31, 12.6], "800 to 900": [8.0, 0.202, 1.5, 0.24, 20.1], "900 to 1000": [7.0, 0.228, 1.2, 0.21, 21.6], "1000 to 1100": [6.3, 0.249, 0.9, 0.17, 12.5], "1100 to 1200": [4.2, 0.235, 0.4, 0.1, 6.3], "1200 to 1300": [1.4, 0.082, 0.0, 0.03, 3.0], "1300 to 1400": [0.3, 0.088, 0.0, 0.02, 0.8]}}, "dielectric_response": {"method": "Perturbation theory in r²SCAN+rVV10 by our DFT code, on a shifted 2×2×2 mesh, with the ions' part from the harmonic modes at Γ. One soft mode can dominate that part in a cell, so these are medians over every cell.", "known_error": "These weren't themselves checked against measurements. In 356 oxide cells both constants were a median 2% above those of a method in VASP, whose static constant erred by about 25% against measured oxides. That one was 1.6 to 1.8 times too high for five of nine films with much La or Zr, and only 0.4 to 0.6 of the four highest measured constants, those of Nb₂O₅, SrTa₂O₆, LaLuO₃ and a bismuth borate.", "electronic_dielectric_constant": 3.32, "static_dielectric_constant": 7.53, "mean_born_charges_e": {"N": -2.26, "O": -1.89, "Si": 3.18, "Sr": 2.51}}, "run_times": ["r²SCAN+rVV10 relaxation, perturbation theory with a field and Allen–Feldman sums in our DFT code, 6 runs (99 to 102 atoms): 315 to 416 s each on 16 vCPUs (AMD EPYC, Intel Xeon)."]}